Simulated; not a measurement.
{"formula": "KNaZnH4", "space_group": "P2_1/m", "property": "spin–orbit splittings at the band edges", "method": {"name": "r²SCAN with spin–orbit coupling", "program": "dft", "known_error": "In our tests on 11 semiconductors with no atom heavier than tellurium, r²SCAN's split-off energies were typically 5% under the measured ones (in Carrier and Wei, arXiv:cond-mat/0403409), while its gaps are usually too narrow, and its spin splittings have had only one test against measurement (Sakano et al., arXiv:1205.3005)."}, "notes": ["The bands, and so the gap, were made self-consistent with spin–orbit coupling, with no atom moved.", "The crystal has an inversion, which with time reversal keeps every level twofold, so no band's spins are split.", "Coordinates of k are in the reciprocal axes of the conventional cell.", "The remaining notes are on the crystal's structure and ground state.", "The gap in r²SCAN is typically 20 to 30% too narrow, by our tests."], "structure": {"cell": {"a": 5.043, "b": 5.531, "c": 7.42, "beta": 104.04}, "sites": [["K", "2e", 0.2228, 0.25, 0.1114], ["Na", "2e", 0.8029, 0.25, 0.5032], ["Zn", "2e", 0.3687, 0.25, 0.7067], ["H", "2e", 0.3132, 0.25, 0.4789], ["H", "2e", 0.6934, 0.25, 0.8027], ["H", "4f", 0.2189, 0.009, 0.7624]], "relaxed_in": "r²SCAN", "starting_structure": "a calculated one from the Alexandria database"}, "values": {"r²SCAN_gap_without_the_coupling_eV": 4.67, "r²SCAN_gap_with_the_coupling_eV": 4.67, "valence_top_at": "near k = (0, 0.33, 0.25)", "conduction_bottom_at": "near k = (0.39, 0.35, −0.08)", "valence_spin_splitting_meV": 0, "valence_spin_splitting_coefficient_α_eV_Å": 0, "conduction_spin_splitting_meV": 0, "conduction_spin_splitting_coefficient_α_eV_Å": 0}, "ground_state": {"method": "r²SCAN", "program": "dft", "energy_above_hull_meV_per_atom": 1, "magnetic_order": "none"}, "notes_on_the_results": {"notes": ["Without the coupling, neither edge is a threefold level that lies clear of the other bands, so no split-off energy is given."]}, "run_times": {"this_property": ["r²SCAN+SOC single point with band energies (14 atoms, 54 k-points, with a search for the band edges over many further k-points): 5 s on 16 vCPUs (AMD EPYC)."]}}